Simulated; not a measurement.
{"formula": "AlV4S8", "space_group": "F-43m", "property": "surface energy and work function", "of": {"face": "(1 0 0)", "termination": "4 S, with 2 V at 0.25 Å beneath it as cut"}, "method": {"name": "r²SCAN on a slab", "program": "dft", "known_error": "In our r²SCAN tests on four faces of Fe and Ni, work functions were 0.25 to 1.0 eV too low, and Fe's mean surface energy matched measurement; other magnets' are untested."}, "notes": ["Those differ slightly, which adds to the error of any difference between the runs, and can by itself fail a check.", "The slab was started in the crystal's magnetic order, and no other was tried at the face.", "The surface stress is rough: in our test on one face of a metal, it went from 0.8 to 1.9 N/m with the mesh and the thickness.", "The moments are sizes, for each element's outermost atoms, however deep those lie. Each is within a sphere whose radius is about 0.4 of its atom's shortest bond, so a change in that bond at the face changes the value by that alone.", "The cut breaks 8.5 V–S (2.55 Å) bonds per nm², for the two new faces together.", "The slab is bare and stoichiometric. A learned potential (PET-OMat) chose its cut and starting positions, from which r²SCAN relaxed it. A reconstruction may have been missed, and no other thickness was tried.", "The remaining notes are on the crystal's structure and ground state.", "Without a U, r²SCAN can turn an insulating sulfide or selenide with moments into a metal, as r²SCAN did GaV₄S₈ in our tests, though most such metals had no gap in HSE06 either.", "r²SCAN can give a metal moments that are too large, or that the real one lacks, and can choose the wrong order."], "caution": "Some of these results are doubtful; see the notes after them.", "values": {"surface_energy_J_per_m2": 0.37, "work_function_eV": 5.07, "tensile_surface_stress_averaged_over_directions_N_per_m": 1.2, "outer_atoms_move_out_from_slab_middle_A": {"S": 0.06}, "moment_within_spheres_of_topmost_atoms_μB": {"V": 0.8}, "their_moment_within_spheres_in_the_crystal_μB": {"V": 1.15}}, "structure": {"cell": {"a": 9.701}, "sites": [["Al", "4a", 0, 0, 0], ["V", "16e", 0.3939, 0.3939, 0.3939], ["S", "16e", 0.1346, 0.1346, 0.1346], ["S", "16e", 0.6284, 0.6284, 0.6284]], "relaxed_in": "r²SCAN", "starting_structure": "a calculated one from the Materials Project", "slab": {"atoms": 39, "thickness_A": 14.6, "surface_cell": {"a": 6.86, "b": 6.86, "gamma": 90.0}}}, "ground_state": {"method": "r²SCAN", "program": "dft", "energy_above_hull_meV_per_atom": 0, "magnetic_order": "ferromagnetic"}, "notes_on_the_results": {"notes": ["The atoms of so soft a crystal can stay where the learned potential left them, with forces under the limit, so the outer atoms' moves are unsure.", "The remaining notes are on the crystal's structure and ground state.", "The V ions lie on a symmetry axis and, by a rough count from the net moment, may have their d level partly filled, and no run started from a Jahn–Teller distortion that alternates from ion to ion. So r²SCAN could have missed a gap that needs such a distortion, or an order of the orbitals or charges."]}, "run_times": {"this_property": ["The learned potential PET-OMat, first guess at the structure, which DFT may not use (13 atoms): 11 s on 4 vCPUs (Intel Xeon).", "The learned potential PET-OMat, screening and relaxations of candidate slabs, 3 runs (at most 96 atoms): from 1.9 min (1 face) to 3.8 min (7 faces) on 16 vCPUs, summing to 7.9 min.", "r²SCAN relaxation in a fixed cell (39 atoms, 36 k-points, spin-polarised, cell with vacuum, 7 steps): 67 s on 16 vCPUs (AMD EPYC).", "r²SCAN single point, 6 runs (spin-polarised): from 32 s (26 atoms, 64 k-points, cell with vacuum) to 3.3 min (13 atoms, 912 k-points) on 16 vCPUs (AMD EPYC), summing to 10 min.", "r²SCAN relaxation in a fixed cell, 2 runs (spin-polarised, cell with vacuum): 5.9 min (26 atoms, 36 k-points, 7 steps) and 23 min (39 atoms, 24 k-points, 8 steps) on 16 vCPUs (AMD EPYC).", "r²SCAN single point with band energies, 2 runs (spin-polarised, cell with vacuum): 49 s (26 atoms, 64 k-points, bands at 7 k-points) and 2.3 min (39 atoms, 48 k-points, bands at 14 k-points) on 16 vCPUs (AMD EPYC).", "Together these used 14 vCPU-hours.", "These runs were for 3 cuts of its faces together."]}}